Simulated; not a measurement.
{"formula": "C18H24N4O8S2", "space_group": "P-1", "property": "effective masses", "method": {"name": "r²SCAN+rVV10 without spin–orbit coupling or phonons, as the bare bands' conductivity masses, averaged over each edge's carriers at 300 K", "program": "The DFT code and BoltzTraP2 26.3.1"}, "notes": ["A carrier's mass is the harmonic mean over directions.", "The distance to the next band is the least at one k-point, among the states within 0.1 eV of the edge.", "A density-of-states mass gives the effective density of states at 300 K, and can lie under the conductivity mass where a band isn't parabolic.", "Values are capped at 50 mₑ. A heavier mass is only rough, and the interpolation's noise can make it far too light.", "Coordinates of k are in the reciprocal axes of the conventional cell.", "The remaining notes are on the crystal's structure and ground state.", "In a crystal of molecules, the gap in r²SCAN+rVV10 was typically 35 to 45% narrower than by G₀W₀ in our tests."], "structure": {"cell": {"a": 7.294, "b": 7.917, "c": 9.672, "alpha": 75.25, "beta": 75.66, "gamma": 82.45}, "sites": [["C", "2i", 0.0517, 0.4413, 0.4559], ["C", "2i", 0.0453, 0.7394, 0.1135], ["C", "2i", 0.0372, 0.7049, 0.5498], ["C", "2i", 0.1046, 0.3817, 0.8547], ["C", "2i", 0.1961, 0.9656, 0.1131], ["C", "2i", 0.2402, 0.4792, 0.3767], ["C", "2i", 0.22, 0.7342, 0.474], ["C", "2i", 0.3133, 0.8719, 0.022], ["C", "2i", 0.3225, 0.621, 0.3865], ["H", "2i", 0.0404, 0.2061, 0.3841], ["H", "2i", 0.0918, 0.0848, 0.7597], ["H", "2i", 0.042, 0.5156, 0.8462], ["H", "2i", 0.1846, 0.3496, 0.9408], ["H", "2i", 0.2032, 0.3727, 0.7517], ["H", "2i", 0.2152, 0.0833, 0.1434], ["H", "2i", 0.2752, 0.6397, 0.9664], ["H", "2i", 0.3246, 0.1201, 0.5482], ["H", "2i", 0.2863, 0.846, 0.4799], ["H", "2i", 0.4015, 0.9792, 0.6668], ["H", "2i", 0.4552, 0.8887, -0.0432], ["H", "2i", 0.4658, 0.6462, 0.3253], ["O", "2i", 0.2669, 0.344, 0.1515], ["O", "2i", 0.3043, 0.0757, 0.6543], ["O", "2i", 0.394, 0.1681, 0.355], ["O", "2i", 0.443, 0.5786, 0.8043], ["N", "2i", 0.0313, 0.881, 0.1676], ["N", "2i", 0.2169, 0.7332, 0.024], ["S", "2i", 0.3754, 0.345, 0.2594]], "relaxed_in": "r²SCAN+rVV10", "starting_structure": "a measured one from the Crystallography Open Database"}, "values": {"electron_mass_mₑ": 40, "electron_masses_by_direction_mₑ": {"at 7° from b": 20, "at 16° from [10−1]": "over 50", "at 15° from [101]": "over 50"}, "electron_density_of_states_mass_mₑ": 11, "effective_density_of_conduction_states_at_300_K_per_cm3": 9.5e+20, "conduction_bottom_at": "zone-boundary point k = (0.5, 0, 0.5)", "distance_to_the_next_conduction_band_eV": 0.92, "hole_mass_mₑ": 22, "hole_masses_by_direction_mₑ": {"at 5° from a": 12, "at 13° from b": 27, "at 3° from the normal to the ab plane": "over 50"}, "hole_density_of_states_mass_mₑ": 12, "effective_density_of_valence_states_at_300_K_per_cm3": 1.1e+21, "valence_top_at": "zone-boundary point k = (0, 0, 0.5)", "distance_to_the_next_valence_band_eV": 0.28}, "ground_state": {"method": "r²SCAN+rVV10", "program": "dft", "energy_above_hull_meV_per_atom": 163, "magnetic_order": "none"}, "notes_on_the_results": {"notes": ["Electrons, whose edge lies at the zone-boundary point k = (0.5, 0, 0.5): 20.3 mₑ at 7° from b, 62 at 16° from [10−1] and 110 at 15° from [101], with a harmonic mean of 40.1. Their density-of-states mass, with all bands and valleys, is 11.3 mₑ. At the edge's own wavevector, the next band lies 1.07 eV higher. Among the states within 0.1 eV of the edge, that vertical distance falls to about 0.92 eV.", "Holes, whose edge lies at the zone-boundary point k = (0, 0, 0.5): 11.7 mₑ at 5° from a, 26.6 at 13° from b and 67 at 3° from the normal to the ab plane, with a harmonic mean of 21.7. Their density-of-states mass, with all bands and valleys, is 12.3 mₑ. At the edge's own wavevector, the next band lies 0.31 eV lower. Among the states within 0.1 eV of the edge, that vertical distance falls to about 0.28 eV."], "on_the_method": {"known_error": "We have no test on crystals of molecules or on bands as narrow as its electrons' and holes', whose masses depend strongly on the functional, and whose real carriers often hop as small polarons."}}, "run_times": {"this_property": ["r²SCAN+rVV10 single point with band energies, 5 runs (56 atoms, 24 k-points): from 9 s (bands at 1 k-point) to 40 s (bands at 320 k-points) on 16 vCPUs (AMD EPYC), summing to 2.3 min.", "BoltzTraP2, band interpolation and Boltzmann transport (56 atoms, 3 bands, 78 irreducible k-points): 2 s on 4 vCPUs (AMD EPYC).", "Together these used 37 vCPU-minutes."]}}